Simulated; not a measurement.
{"formula": "BaCuGa", "space_group": "P-1", "property": "magnetic ground state among collinear orders", "method": {"name": "r²SCAN+rVV10", "program": "dft", "known_error": "On metals with no moment on V to Ni or in an f shell in our tests, it told rightly whether a magnet has a net moment or is an antiferromagnet in 4 of 7, gave moments to 7 of 18 that have no magnetic order, and made weak magnets' moments several times too large. Its competing phases and elements may have used any of our builds. Put on one zero, their energies agreed within 0.13 meV per atom in nine of ten, but about one magnetic run in fifty ended in another state."}, "notes": ["The moments are spins alone, and a site's is that within a sphere whose radius is about 0.4 of its atom's shortest bond."], "caution": "Some of these results are doubtful; see the notes after them.", "structure": {"cell": {"a": 4.303, "b": 4.416, "c": 9.344, "alpha": 92.31, "beta": 92.51, "gamma": 97.43}, "sites": [["Ba", "2i", 0.2182, 0.2298, 0.2911], ["Cu", "2i", 0.2215, 0.8207, 1.0009], ["Ga", "2i", 0.2867, 0.317, 0.8952]], "relaxed_in": "r²SCAN+rVV10", "starting_structure": "a calculated one from the Alexandria database"}, "values": {"magnetic_order": "ferromagnetic", "kind_of_order_is_decided_in_this_method": false, "net_moment_μB_per_formula_unit": 0.36, "magnetisation_T": 0.048, "site_moments_μB": {"Ba": 0.05}, "spin_polarisation_at_fermi_level_percent": -4, "list_of_orders": [{"order": "parallel spins", "energy_meV_per_magnetic_atom": 0}, {"order": "no moments", "energy_meV_per_magnetic_atom": 22}]}, "ground_state": {"method": "r²SCAN+rVV10", "program": "dft", "energy_above_hull_meV_per_atom": 61}, "notes_on_the_results": {"notes": ["By their coarse meshes of k-points, the list's energies can be several meV off.", "The polarisation is averaged over about 0.1 eV, and is negative since it favours the minority spin.", "The crystal lies 61 meV per atom above another structure of this formula, one from Alexandria in space group P2_13.", "The magnetic order is undecided, since no order with opposed spins was tried. The values are for parallel spins. DFT often gives a metal weak moments that the real one lacks, so this one's may not be real.", "This is the lowest state found from two collinear starts. The list's distances and energies, per Ba, are from rougher runs with fewer k-points, on the structure relaxed from parallel spins. With the two compared states relaxed and with the full k-points, the best other state lies 19.8 meV per Ba higher. Most of the moment lies outside the spheres of the atoms that count as magnetic, so these energies aren't couplings between those atoms' spins."]}}